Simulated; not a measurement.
{"formula": "Cs3Ag2HgCl9", "space_group": "P-3m1", "property": "electric field gradients and quadrupole couplings", "method": {"name": "r²SCAN+rVV10", "program": "dft", "known_error": "These runs use's own PAW data, which differ from the ground state's."}, "notes": ["The gradients are for atoms at rest. Vzz is the tensor's principal value of largest size. A coupling is the size of eQVzz/h, for the isotope's tabulated quadrupole moment Q (Stone, IAEA, INDC(NDS)-0833, 2021). A site's number counts its element's sites in the structure's order.", "Spin–orbit coupling is left out, which can move the gradients at and beside Hg. In our tests it moved some heavy elements' by next to nothing, and Bi's in Bi₂Se₃ by over half.", "We haven't compared a gradient at Hg with measurement, so the known error doesn't cover it.", "The remaining notes are on the crystal's structure and ground state.", "By the formula's charges, there are holes on its Ag, its Hg or its anions, which r²SCAN+rVV10 may spread too far. So the real crystal may have moments or a gap, as most other salts with such holes do in our calculations."], "caution": "Some of these results are doubtful; see the notes after them.", "structure": {"cell": {"a": 7.291, "c": 8.934}, "sites": [["Cs", "1a", 0, 0, 0], ["Cs", "2d", "1/3", "2/3", 0.3333], ["Ag", "2d", "1/3", "2/3", 0.8396], ["Hg", "1b", 0, 0, 0.5], ["Cl", "3e", 0.5, 0, 0], ["Cl", "6i", 0.1686, 0.8314, 0.6702]], "relaxed_in": "r²SCAN+rVV10", "starting_structure": "a calculated one from the Alexandria database"}, "values": {"sites": {"Cs1": {"Vzz_1e21_V_per_m2": 0.17, "asymmetry": 0.0, "isotope": "133Cs", "quadrupole_coupling_size_MHz": 0.014, "highest_NQR_line_MHz": 0.003}, "Cs2": {"Vzz_1e21_V_per_m2": -0.06, "asymmetry": 0.0, "isotope": "133Cs", "quadrupole_coupling_size_MHz": 0.0053, "highest_NQR_line_MHz": 0.0011}, "Ag": {"Vzz_1e21_V_per_m2": -0.04}, "Hg": {"Vzz_1e21_V_per_m2": -0.92, "asymmetry": 0.0, "Vzz_axis": "along c", "isotope": "201Hg", "quadrupole_coupling_size_MHz": 8.59, "highest_NQR_line_MHz": 4.3}, "Cl1": {"Vzz_1e21_V_per_m2": 21.6, "asymmetry": 0.0, "isotope": "35Cl", "quadrupole_coupling_size_MHz": 42.6, "highest_NQR_line_MHz": 21.3}, "Cl2": {"Vzz_1e21_V_per_m2": 19.6, "asymmetry": 0.0, "isotope": "35Cl", "quadrupole_coupling_size_MHz": 38.7, "highest_NQR_line_MHz": 19.3}}}, "ground_state": {"method": "r²SCAN+rVV10", "program": "dft", "energy_above_hull_meV_per_atom": 7, "magnetic_order": "none"}, "notes_on_the_results": {"notes": ["At Hg, a coarser mesh of k-points changes the gradient by 11%.", "At Cs1, Cs2, Ag, Cl1 and Cl2, a coarser mesh of k-points may change the gradient by up to a quarter, or by 0.04 × 10²¹ V/m² where it is small.", "At Ag the asymmetry comes out as 0.00. Only Vzz is given as a value, and it shows only that the gradient is near zero, since in a metal so small a one may be mostly the k-mesh's noise.", "The remaining notes are on the crystal's structure and ground state.", "The ground state's Fermi level lies about 0.6 eV below a gap of about 1.1 eV, with 2 holes between them for every 15 atoms."]}, "run_times": {"this_property": ["r²SCAN+rVV10 single point with electric field gradients (15 atoms, 525 k-points): 49 s on 4 vCPUs (Intel Xeon).", "r²SCAN+rVV10 single point with electric field gradients on a coarser k-mesh as a check (15 atoms, 288 k-points): 59 s on 4 vCPUs (Intel Xeon).", "Together these used 7.2 vCPU-minutes."]}}